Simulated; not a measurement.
{"formula": "GaTeCl", "space_group": "Pnnm", "property": "point defect", "of": {"defect": "Te on Ga's site"}, "method": {"name": "r²SCAN+rVV10 supercell at one k-point, searched from several starting structures in PBEsol, corrected for its size, and set against HSE06's band edges", "program": "VASP 6.6.1, with our DFT code for the band edges and the permittivity, and pydefect 0.10.1 for the correction"}, "notes": ["Charges from +3 to −3 were calculated, in a supercell of 48 atoms whose images lie 10.0 Å apart. There, at one mean-value k-point, away from Γ, VASP relaxed 29 defect structures with PBEsol, and then, with r²SCAN+rVV10, the best at each charge that the defect held. A relaxation stops, often at its first step in the second functional, once it is predicted to gain under 4 meV more in the first or 8 meV in the second, and that gain is counted. One that runs out of steps may have up to 50 meV left. The size correction (after Kumagai and Oba) uses a static permittivity of 5.5 to 11.6 by axis.", "The remaining notes are on the crystal's structure and ground state.", "The gap in r²SCAN+rVV10 is typically 20 to 30% too narrow, by our tests.", "With spin–orbit coupling a gap in r²SCAN+rVV10 is usually too narrow, so it needn't be nearer the real one than the gap without."], "caution": "Some of these results are doubtful; see the notes after them.", "values": {"host_band_gap_eV": 3.03, "stable_charges": [3, 1, 0, -1, -2, -3], "transition_levels": [{"charges": "+3/+1", "above_valence_band_eV": null, "below_conduction_band_eV": null}, {"charges": "+1/0", "above_valence_band_eV": 1.17, "below_conduction_band_eV": 1.86}, {"charges": "0/-1", "above_valence_band_eV": 1.74, "below_conduction_band_eV": 1.29}, {"charges": "-1/-2", "above_valence_band_eV": null, "below_conduction_band_eV": null}, {"charges": "-2/-3", "above_valence_band_eV": null, "below_conduction_band_eV": null}], "formation_energy_with_fermi_level_at_valence_band_top_eV": {"+3": null, "+2": null, "+1": 0.85, "0": 2.02, "-1": 3.76, "-2": 5.76, "-3": 8.41}, "formation_energy_with_fermi_level_in_mid_gap_eV": 2.02, "growth_for_these_energies": {"favours_the_defect": "most", "chemical_potentials_from_elements_at_0_K_eV": {"Te": 0.0, "Ga": -1.21}, "in_equilibrium_with": ["elemental Te", "solid GaCl₃ (structure by analogy)"]}, "opposite_growth": {"chemical_potentials_from_elements_at_0_K_eV": {"Te": -0.6, "Ga": -0.28}, "in_equilibrium_with": ["solid Ga₃Te₃Cl from the Materials Project", "solid GaCl₂ (structure by analogy)"], "adds_to_formation_energy_eV": 1.53}, "unpaired_electrons": {"+3": 0, "+1": 0, "0": 1, "-1": 0, "-2": 1, "-3": 0}, "capture_of_a_carrier": {"charge_before": -1, "captures": "hole", "zero_phonon_line_eV": 1.74, "relaxation_energy_eV": 0.42, "mean_phonon_energy_meV": 18, "huang_rhys_factor": null, "classical_barrier_to_nonradiative_capture_eV": null, "emission_peak_if_radiative_eV": 1.32, "emission_width_at_300_K_eV": 0.35}}, "structure": {"cell": {"a": 5.847, "b": 14.401, "c": 4.086}, "sites": [["Ga", "4g", 0.0168, 0.1875, 0], ["Te", "4g", 0.2417, 0.3455, 0], ["Cl", "4g", 0.2622, 0.0727, 0]], "relaxed_in": "r²SCAN+rVV10", "starting_structure": "a measured one from the Crystallography Open Database"}, "ground_state": {"method": "r²SCAN+rVV10", "program": "our DFT code", "energy_above_hull_meV_per_atom": 0, "magnetic_order": "none"}, "notes_on_the_results": {"notes": ["Aligned by the mean electrostatic potential, HSE06's valence-band top lies 0.25 eV below r²SCAN+rVV10's, and its conduction-band bottom 0.26 eV above r²SCAN+rVV10's, whose gap is 2.52 eV with the supercell's settings. These values leave out spin–orbit coupling, which narrows the ground state's gap by 0.16 eV. Unless it is said below, a deep level stays put while those edges move, so its depth changes by that edge's shift.", "At a charge of +3, it has 3 Te at 2.81 to 2.84 Å, where Ga had 1 Cl at 2.19 Å and 3 Te at 2.64 Å (of which 1 Cl is now 3.52 Å away), and lies 0.3 Å off the site, and one Cl atom has moved 2.2 Å away from the defect's site, and one Cl and one Te have formed a bond of 2.35 Å. At a charge of +1, it has 1 Cl at 2.39 Å and 3 Te at 2.93 to 3.00 Å, where Ga had 1 Cl at 2.19 Å and 3 Te at 2.64 Å, and lies 0.8 Å off the site. At a charge of 0, with one unpaired electron and 77% of the atoms' spin on two Te, it has 1 Cl at 2.40 Å and 2 Te at 2.94 to 3.00 Å, where Ga had 1 Cl at 2.19 Å and 3 Te at 2.64 Å (of which 1 Te is now 3.34 Å away), and lies 1.0 Å off the site, and one Te atom has moved 1.0 Å away from the defect's site. At a charge of −1, it has 1 Cl at 2.54 Å and 2 Te at 2.88 to 2.92 Å, where Ga had 1 Cl at 2.19 Å and 3 Te at 2.64 Å (of which 1 Te is now 3.72 Å away), and lies 0.8 Å off the site. At a charge of −2, with one unpaired electron and 74% of the atoms' spin on two Te, it has 3 Te at 2.85 to 3.26 Å and 1 Cl at 3.44 Å, where Ga had 1 Cl at 2.19 Å and 3 Te at 2.64 Å, and lies 1.1 Å off the site, and one Ga atom has moved 1.4 Å towards the defect's site.", "At a charge of −1 the defect can capture a hole from the valence-band top, which frees 1.74 eV. The atoms then move, by 20.8 amu^½ Å in mass-weighted distance, and give 0.42 eV to phonons, so the emission peaks at 1.32 eV. Of that relaxation, 0.13 eV is the correction for the cell's size, mostly for the ions' polarisation beyond it. The motion and its forces are only those within the cell. By the forces that set off that motion, the phonons' mean energy is 18 meV. That makes the band 0.20 eV wide at half its height in the cold, and 0.35 eV at 300 K. The classical barrier to capture and the Huang–Rhys factor are too sensitive to the small forces that were left on the initial structure to be given. Any error in HSE06's gap passes into these energies. Stiff modes rule the phonons' mean energy, and far softer ones the atoms' motion, so a Huang–Rhys factor made from that energy couldn't be trusted. In our tests in GaN, this method's emission peaks were 0.15 to 0.9 eV too low.", "At a charge of −3 at least one starting structure didn't settle, or rearranged the whole cell, and is left out.", "Where this defect's charge is +3, +2 or −2, an atom has left its site, or a carrier lies some way off, so the defect has no clear centre. The size correction's point charge is then put at whichever of several places, among the defect's parts, makes the correction largest. One point charge describes so extended a defect only roughly, so those energies and their levels are less sure.", "Cl₂ is taken as no richer than at 1000 K and 1 bar, and all else is at 0 K. With the Fermi level near enough to the valence-band top, or less than 0.22 eV below the conduction-band bottom, its energy may be below zero, and if so it would form until it had pushed the Fermi level back.", "Its structure at a charge of −3 isn't described here, and may differ by bonds that are broken or made. Only the nearest neighbours are listed, so longer bonds may be left out. HSE06 often makes so wide a gap too narrow, by a few tenths of an eV or, in the widest, by over 2 eV, so levels may lie further from one edge or both than is given, and one just inside the true gap may be missed. The edges' error also passes into the formation energies of charged states, and of those with a shallow or localised carrier.", "At one or more charges, the potentials at the distant atoms, on which the correction for the supercell's size is aligned, disagree among themselves. So that correction is unusually uncertain there, and the values that it's likeliest to spoil aren't given.", "The remaining notes are on the crystal's structure and ground state.", "Learned potentials relaxed some other structures of this formula and put them higher, and DFT didn't calculate them, so one may still be lower."], "on_the_method": {"known_error": "This sort of defect wasn't checked systematically, but donors' levels deeper than 0.1 eV were 0.4 eV from measured ones on average, and anion vacancies' 0.6 eV; formation energies were 0.5 eV off for Schottky and Frenkel pairs, nearly all in halides, and a like calculation of neutral oxygen vacancies was 0.8 eV off."}}, "run_times": {"this_property": ["Our DFT code, r²SCAN single point, 2 runs (12 atoms): 10 s (24 k-points) and 18 s (112 k-points) on 4 vCPUs (AMD EPYC).", "Our DFT code, r²SCAN single point with band energies (12 atoms, 24 k-points, bands at 58 k-points): 9 s on 16 vCPUs (AMD EPYC).", "Our DFT code, r²SCAN single point with band energies, 2 runs (12 atoms, 24 k-points): 8 s (bands at 7 k-points) and 17 s (bands at 27 k-points) on 4 vCPUs (AMD EPYC).", "Our DFT code, HSE06 single point with band energies (12 atoms, 24 k-points, bands at 2 k-points): 72 s on 16 vCPUs (AMD EPYC).", "Our DFT code, r²SCAN single point with band energies (12 atoms, 64 k-points, bands at 4 k-points): 17 s on 4 vCPUs (Intel Xeon).", "Our DFT code, r²SCAN DFPT Γ-point phonons, permittivity and Born charges with their ground state (12 atoms, 48 k-points, 210-point k-mesh for the density and further k-points of its own for the field's response): 1.7 min on 16 vCPUs (AMD EPYC).", "pydefect, finite-size charge corrections, 33 runs: 2 to 4 s each on 4 vCPUs, summing to 84 s.", "Its runs, timed or not, include those on the perfect crystal, and any on an element, but not those behind its hull of competing phases."]}}